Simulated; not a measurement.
{"formula": "Cs2Pd(SeO3)2", "space_group": "C2/m", "property": "Bader charges", "method": {"name": "r²SCAN, with Bader's analysis of the density", "program": "our DFT code", "known_error": "In our tests on over 100 crystals, our DFT code's and VASP's mean charges of an element differed by 0.01 e in the median, and by about 0.3 e at most, in perchlorates, where our DFT code's match a calculation with all the electrons."}, "notes": ["Sites are numbered by element in the order of the structure's list, and are given only where an element's atoms differ by 0.05 e or more.", "A Bader charge is not an oxidation state: in a salt it's usually smaller, and in an alloy it also counts how the atoms share the space.", "Our own script averages the atoms' charges, and gives any maximum of the density on a bond between two like atoms of a non-metal or metalloid to those atoms.", "The remaining notes are on the crystal's structure and ground state.", "In our tests on compounds of Rh, Ir, Pd, Pt or Au with oxygen or a halogen, the gap in r²SCAN was typically 30 to 50% narrower than HSE06's, which may itself be too wide."], "structure": {"cell": {"a": 13.66, "b": 5.375, "c": 7.608, "beta": 121.32}, "sites": [["Cs", "4i", 0.1994, 0, 0.7244], ["Pd", "2a", 0, 0, 0], ["Se", "4i", 0.471, 0, 0.7006], ["O", "4i", 0.3872, 0, 0.1527], ["O", "8j", 0.0804, 0.2487, 0.231]], "relaxed_in": "r²SCAN", "starting_structure": "a calculated one from the Alexandria database"}, "values": {"mean_charges_e": {"Cs": 0.89, "Pd": 0.93, "Se": 1.96, "O": -1.11}, "charges_of_unlike_sites_e": {"O1": -1.16, "O2": -1.08}, "mean_basin_volumes_Å3": {"Cs": 38.5, "Pd": 21.5, "Se": 17.4, "O": 16.7}}, "ground_state": {"method": "r²SCAN", "program": "our DFT code", "energy_above_hull_meV_per_atom": 52, "magnetic_order": "none"}, "notes_on_the_results": {"notes": ["The basins leave out 2% of the cell, where the density is under 0.001 electrons per bohr³."]}, "run_times": {"this_property": ["Our DFT code, r²SCAN single point with Bader charges (11 atoms, 192 k-points): 36 s on 4 vCPUs (Intel Xeon)."]}}